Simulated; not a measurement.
{"formula": "CaRu2B2", "space_group": "I4/mmm", "property": "relaxed structure and formation energy", "method": {"name": "r²SCAN", "program": "dft", "known_error": "On alloys and other crystals with few anions or none in our tests, it missed measured formation enthalpies by 0.05 eV per atom and volumes by 1.5% on average. Its competing phases and elements may have used one too. Put on one zero, their energies agreed within 0.13 meV per atom in nine of ten, but about one magnetic run in fifty ended in another state."}, "notes": ["A learned potential took the relaxation's first steps, and DFT finished it. No distortion of lower symmetry was looked for, except any that an order of spins or orbitals brings, so the crystal may be unstable against one.", "The hull is built from a list of measured and predicted phases of these elements, in the same method. Most of those were relaxed by a learned potential and then loosely by DFT, which in a few left the potential's cell as it was.", "In our tests the cohesive energies of 22 transition metals missed by 0.4 eV per atom on average, and a compound carries its elements' errors in proportion.", "The states at the Fermi level are averaged over about 0.1 eV.", "The formation energy is relative to fcc Ca, hcp Ru and α-rhombohedral B.", "Our list of phases has no other structure of this formula, so none was compared."], "structure": {"cell": {"a": 3.98, "c": 9.786}, "sites": [["Ca", "2a", 0, 0, 0], ["Ru", "4d", 0, 0.5, 0.25], ["B", "4e", 0, 0, 0.3126]], "relaxed_in": "r²SCAN", "before_relaxation": {"source": "a calculated one, made by putting other elements into a structure from the Materials Project or the Crystallography Open Database and relaxing it with the learned potential PET-OMat", "space_group": "I4/mmm", "cell": {"a": 3.993, "c": 9.866}, "sites": [["Ca", "2a", 0, 0, 0], ["Ru", "4d", 0, 0.5, 0.25], ["B", "4e", 0, 0, 0.3129]]}}, "values": {"formation_energy_eV_per_atom": -0.421, "energy_above_hull_meV_per_atom": 0, "cohesive_energy_eV_per_atom": 5.83, "band_gap_eV": 0.0, "states_at_fermi_level_per_eV_per_atom": 0.36, "unenhanced_sommerfeld_coefficient_mJ_per_K2_per_mol_of_atoms": 0.85, "density_g_per_cm3": 5.65, "volume_Å3_per_atom": 15.5, "magnetic_order": "none", "dimensions_of_bonding": 3, "is_polar": false, "nearest_neighbours_Å": {"Ru–B": 2.08, "Ca–B": 3.06}, "neighbours": {"Ca": "10 B (2 at 3.06 and 8 at 3.36 Å) and 8 Ru at 3.15 Å", "Ru": "4 B at 2.08 Å, 4 Ru at 2.81 Å and 4 Ca at 3.15 Å", "B": "4 Ru at 2.08 Å and 5 Ca (1 at 3.06 and 4 at 3.36 Å)"}, "shortest_distances_of_other_pairs_Å": {"Ca–Ca": 3.98}, "lowest_mixture_of_other_formulas": [{"formula": "Ca2Ru7B8", "space_group": "P4_2/m", "share_of_atoms": 0.567, "formation_energy_eV_per_atom": -0.455, "structure_is_by_analogy": true}, {"formula": "CaRuB", "space_group": "P4/nmm", "share_of_atoms": 0.4, "formation_energy_eV_per_atom": -0.36, "structure_is_from": "Alexandria"}, {"formula": "Ru", "share_of_atoms": 0.033}], "energy_above_that_mixture_meV_per_atom": -19}, "notes_on_the_results": {"notes": ["The relaxed crystal is itself among the listed phases, one from Alexandria.", "No lower state came from starting with parallel or opposed spins."]}, "run_times": {"relaxation_and_ground_state": ["The learned potential PET-MAD, first guess at the structure, which DFT may not use (5 atoms): 11 s on 4 vCPUs (AMD EPYC).", "r²SCAN single point, 12 runs: from 5 s (5 atoms, 400 k-points, light settings) to 16 s (10 atoms, 200 k-points, spin-polarised, light settings) on 4 vCPUs (AMD EPYC), summing to 1.8 min.", "r²SCAN relaxation (5 atoms, 512 k-points, 6 steps): 11 s on 4 vCPUs (AMD EPYC).", "r²SCAN single point with band energies (5 atoms, 576 k-points, bands at 284 k-points): 13 s on 4 vCPUs (AMD EPYC).", "Together these used 9.4 vCPU-minutes."]}}